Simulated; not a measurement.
{"formula": "Ba2ScGaSe5", "space_group": "Cmc2_1", "property": "band gap", "method": {"name": "HSE06, without phonons or spin–orbit coupling, but for the values that name the coupling", "program": "dft", "known_error": "In our tests on 150 semiconductors to which it gave 1 to 4 eV, HSE06 missed the measured gap by 0.3 eV on average, and was up to about 1 eV too narrow in ionic ones."}, "notes": ["The change that spin–orbit coupling makes to the gap is from HSE06 made self-consistent with it.", "In our tests on 16 gaps under 4 eV, HSE06 with the coupling was 0.2 eV narrower than measured on average, and it can be 1 eV narrower in an ionic crystal."], "structure": {"cell": {"a": 4.107, "b": 18.608, "c": 13.159}, "sites": [["Ba", "4a", 0, 0.1216, 0], ["Ba", "4a", 0, 0.131, 0.3673], ["Sc", "4a", 0, 0.2073, 0.6631], ["Ga", "4a", 0, 0.4395, 0.2556], ["Se", "4a", 0, 0.05, 0.6501], ["Se", "4a", 0, 0.296, 0.0307], ["Se", "4a", 0, 0.3122, 0.3079], ["Se", "4a", 0, 0.3459, 0.6813], ["Se", "4a", 0, 0.5008, 0.4118]], "relaxed_in": "r²SCAN+rVV10", "starting_structure": "a calculated one from the Alexandria database"}, "values": {"band_gap_eV": 2.06, "gap_type": "direct", "valence_top_at": "Γ", "conduction_bottom_at": "Γ", "least_direct_gap_eV": 2.06, "band_gap_with_spin_orbit_eV": 1.94, "least_direct_gap_with_spin_orbit_eV": 1.94}, "ground_state": {"method": "r²SCAN+rVV10", "program": "dft", "energy_above_hull_meV_per_atom": 4, "band_gap_eV": 1.56, "magnetic_order": "none"}, "run_times": {"this_property": ["HSE06 single point with band energies, 2 runs (18 atoms, bands at 2 k-points): 39 s (10 k-points) and 63 s (20 k-points) on 16 vCPUs (AMD EPYC).", "r²SCAN+SOC single point with band energies (18 atoms, 20 k-points, with a search for the band edges over many further k-points): 53 s on 16 vCPUs (AMD EPYC).", "HSE06+SOC single point (18 atoms, 10 k-points): 92 s on 32 vCPUs (AMD EPYC).", "r²SCAN single point, 2 runs (18 atoms): 24 s (20 k-points) and 60 s (80 k-points) on 4 vCPUs (AMD EPYC).", "r²SCAN single point with band energies (18 atoms, 20 k-points, bands at 48 k-points): 23 s on 16 vCPUs (AMD EPYC).", "r²SCAN single point with band energies (18 atoms, 20 k-points, bands at 4 k-points): 27 s on 4 vCPUs (AMD EPYC).", "Together these used 1.7 vCPU-hours."]}}